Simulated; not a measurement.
{"formula": "La2RuN3", "space_group": "Immm", "property": "Bader charges", "method": {"name": "r²SCAN, with Bader's analysis of the density", "program": "our DFT code", "known_error": "In our tests on over 100 crystals, our DFT code's and VASP's mean charges of an element differed by 0.01 e in the median, and by about 0.3 e at most, in perchlorates, where our DFT code's match a calculation with all the electrons."}, "notes": ["Sites are numbered by element in the order of the structure's list, and are given only where an element's atoms differ by 0.05 e or more.", "A Bader charge is not an oxidation state: in a salt it's usually smaller, and in an alloy it also counts how the atoms share the space.", "Our own script averages the atoms' charges, and gives any maximum of the density on a bond between two like atoms of a non-metal or metalloid to those atoms.", "Electrons between the atoms, as in an electride, count as an atom's unless the density has a maximum there.", "The remaining notes are on the crystal's structure and ground state.", "r²SCAN can give a metal moments that are too large, or that the real one lacks, and can choose the wrong order."], "caution": "The crystal's structure or ground state is in some doubt; see the notes after the results.", "values": {"mean_charges_e": {"La": 1.85, "Ru": 0.84, "N": -1.51}, "charges_of_unlike_sites_e": {"N1": -1.36, "N2": -1.59}, "mean_basin_volumes_Å3": {"La": 18.7, "Ru": 15.8, "N": 13.3}}, "structure": {"cell": {"a": 3.694, "b": 3.88, "c": 13.013}, "sites": [["La", "4i", 0, 0, 0.3519], ["Ru", "2a", 0, 0, 0], ["N", "2d", 0.5, 0, 0.5], ["N", "4i", 0, 0, 0.1606]], "relaxed_in": "r²SCAN", "starting_structure": "a calculated one, made by putting other elements into a structure from the Materials Project or the Crystallography Open Database and relaxing it with the learned potential PET-OMat"}, "ground_state": {"method": "r²SCAN", "program": "our DFT code", "energy_above_hull_meV_per_atom": 0, "magnetic_order": "antiferromagnetic"}, "notes_on_the_results": {"notes": ["The remaining notes are on the crystal's structure and ground state.", "The ground state's bands, in r²SCAN, touch or overlap only slightly, and that functional can close a real gap.", "The ground state leaves out spin–orbit coupling, which is strong on Ru, and can change or remove the moments, and with them the order and any gap."]}, "run_times": {"this_property": ["Our DFT code, r²SCAN single point with Bader charges (12 atoms, 504 k-points, spin-polarised): 37 s on 16 vCPUs (AMD EPYC)."]}}